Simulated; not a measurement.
{"film": "ScSi", "face": "ScSi(010)", "precursor": "Sc(Me-amd)Cp2", "co_reactants": ["SiCl4", "H2"], "abbreviations": {"HMe-amd": "N,N'-dimethylacetamidine, C4H10N2", "Me-amd": "N,N'-dimethylacetamidinate, C4H9N2", "CpH": "cyclopentadiene, C5H6", "Cp": "cyclopentadienyl, C5H5"}, "about": "A calculated cycle of thermal atomic layer deposition (ALD), in growth on one face of the film itself, so it says nothing of nucleation on another material. Its values are calculated, and use a measurement only where they say so. The precursor and the process may never have been tried, and volatility wasn't calculated. * marks an adsorbed species, (g) a gas and (s) a solid. Formulas show which atoms are joined, and no multiple bonds.", "caveat": "In rev-vdW-DF2's tests of this slab with Cl, CO and an adatom, a finer k-mesh than the energies' moved an energy of adsorption by up to 0.01 eV (0.6%), a wider cell (where the site was the same) by 0.007 eV (0.3%), and more held layers by 0.02 eV (1.1%), where the percentages are of those energies' mean size. Its low work function can bring the program's warning of density in the vacuum, but 7.5 Å more vacuum moved the energies of HN(CH₃)₂, CH₃ and Br by at most 0.001 eV (0.1% of their binding).", "series": ["Thermal ALD on ScSi(010) with SiCl4 and then H2, in which the metal's precursor changes", "Thermal ALD on ScSi(010) from Sc(Me-amd)Cp2, in which the co-reactant changes", "Thermal ALD from Sc(Me-amd)Cp2 and SiCl4 and then H2, in which the film or its face changes"], "conditions": "Sc(Me-amd)Cp2 at 10 Pa for 2 s, then SiCl4 at 100 Pa for 10 s, then H2 at 100 Pa for 10 s, each followed by 5 s in vacuum.", "method": {"slab": "The slab was cut from the crystal at rev-vdW-DF2's lattice (a = 3.975, b = 9.870, c = 3.658 Å), and is 7.6 Å thick, with its lowest 50% of atoms held and Sc and Si outermost. In rev-vdW-DF2 it had the lowest surface energy of 26 endings of 9 low-index faces that aren't polar, each in its smallest cell, at chemical potentials midway between those of the film's equilibria with its two neighbouring solids.", "dft": "Plane-wave PAW DFT in our DFT code. Each adsorbed fragment and each step was calculated alone on a slab about 11 to 14 Å wide. Learned potentials proposed poses and paths, and rev-vdW-DF2 gave the structures and the adsorbates' harmonic vibrations. r²SCAN+rVV10, optB88-vdW and RPBE are single points on those. optB88-vdW is close kin to rev-vdW-DF2, so their agreement shows little. RPBE has no dispersion, and can leave a molecule unbound on those structures, which acts as a false barrier to its landing, so its kinetics means little for bulky precursors.", "network": "The steps were listed by rule: the loss of each ligand, the scissions of small fragments, chosen transfers of H and of ligands, and the ways to volatile products. A step outside that list may be faster. A metal complex or silane that any of our cycles doses is taken only in the pose in which it lands, even where a step makes it on the face. Some have a form that is lower by 0.2 to about 2 eV, so such a step can be far too slow. A larger ligand breaks down only by the one or two routes that a rough search with the learned potential PET-MAD found easiest, and takes H in one order. That choice matters: for one Ru precursor, adding other cycles' carbon fragments cut the growth 7 to 600 times, and the precursor's own deposition thousands of times.", "rates": "Harmonic transition-state theory, on the adsorbates' own modes less a saddle's lowest, with those under 50 cm⁻¹ raised to that, and ideal gases with their full entropy. There's no tunnelling, and equivalent paths count once. Diffusion and a molecule's landing in its adsorbed state are assumed to have no barrier. An atom joins or leaves a solid, with no barrier, as a bare adatom. On a flat face a lone one usually lies well above the solid, so the last ligand may leave more easily at a real step or island. A metal atom can also do so with one of the face's O, as at a kink, and in a further run with one halogen. Either can give etching, which may or may not be real. Where DFT's layers of a compound film's own elements, or of Al or Zn, gather into islands, atoms also pass straight between those and the solids, which can speed etching as well as growth, though a step's values are a lone adatom's. Other atoms first have to leave theirs.", "simulation": "Our own mean-field rate equations, with 15 sites a nm² and nothing fitted to measurements, ran from the clean face for up to 100 cycles. Residues can go on building up for thousands, so even a growth that isn't marked as still changing may later fall, or stop. By-products never return, one with a metal, Si or B but no C or H leaves no faster than its vapour pressure in that functional allows (where it isn't also a reactant, and the calculated solids and 100 Pa of O2 can make it up; RPBE's is often many powers of ten above the others', and can give false etching), and the face keeps its structure. In a cycle, residues stay on top and block the face, and a solid that their chemical potentials favour is only noted. The precursor was also run by itself, on the steps that all its cycles on this face share, and once more with its metal's carbides, nitrides, oxides and phosphides free to grow and one atomic layer of the film within reach. Any carbon of its own can also become graphite, with no barrier, in a third such run, and in no other. In those three its own O, and its N except on a nitride, are crowded as its other fragments are. No other solid has a surface of its own, so the model can miss the growth of an oxide that ends a real window. The cycles ended sooner only where they repeated exactly, or were very slow to integrate. Any others are marked as still changing if their deposit varied by over 5% plus 0.005 atoms a nm² in the last 30, unless they swing. A swing's mean can depend on the time steps. The metal and each calculated compound of the film's two elements can grow, with no barrier to nucleation or to mixing, though a bare metal atom reaches a compound only through its pure solid, and one atomic layer of the earlier film can react in each cycle, or in the whole of a reactant's run by itself. Many windows rest on that depth. Si or B that nothing takes up stays adsorbed, so its dose limits itself by assumption. Bare foreign adatoms that are under 1e-20 a site name no solid, unless the face also holds islands of them, or bare carbon chains.", "crowding": "A fragment's binding weakens as in DFT's layers of it, or of one with the same two or more atoms other than H, and steeply beyond the densest, which a small cell can make too sharp for a large ligand. Any other, and NH3, is raised by the layer's spreading pressure times its van der Waals footprint, and if it's volatile by at most its binding. Any attraction in DFT's layers is left out, unless single atoms gather into islands. A gas with a calculated vapour pressure counts as volatile above 1e-4 Pa, a sharp switch that can itself start or stop the growth. Only this cycle's own layers lend their curves, so another cycle on this face may crowd the same fragment differently. A molecule that may lie on top of the layer takes almost no room, so one that evaporates slowly can pile up past a layer. A metal complex's saddle is raised as its reactants are, and any other by the mean of its two sides. There are no hydrogen bonds between unlike species, so NH3 and H2O are hindered too much. In 5678 of our rev-vdW-DF2 calculations of a fragment or a saddle in a layer of another, made after this rule was chosen, the mean rise was 0.52 eV, and 0.80 eV by this rule, whose mean error was 0.50 eV (77% of the rises' mean size). 40% of those layers were of O, CO, Cl or F, and 75% on pure metals. A full layer can jam, since a step's products need their whole size in it, which can give a false lack of growth. Growth can be very sensitive to those sizes: making one residue 7% smaller cut one cycle's a hundredfold, and giving fragments that differ only in H their own sizes, in place of one, moved some onsets by over 200 K, in several functionals alike. The model also assumes that H crowds only H, that bare metal atoms crowd only each other, that a co-reactant's own O, N, halogen, Si, B, Al or Zn species crowd only each other (but for O beside a halide or oxide precursor), and that all the rest crowd each other. In DFT's layers those groups do crowd each other. The assumption stands in for a real layer's defects and for reactions on top of it, so the groups' amounts can add up to more than a real face holds. One further run has a single group. Where a layer was calculated in two cells, and its lone fragment binds more strongly in the wider one than in the narrower, that gain is left out, as is any smaller repulsion."}, "checks_against_measurements": ["This model missed our pass mark against published processes (70% of each outcome right, and temperatures within 50 K, better than guessing their median and 75% in order). So did an earlier version, whose cases guided its changes. It ran at its own doses, on flat faces, and is fitted to no case, but wasn't built blind to any. Growth counted, self-limited or not, at any temperature that the paper tried, unless one foreign solid stayed favoured. The figures are rev-vdW-DF2's. Its new cases are too few for a pass. Of 6 processes that grew the metal, it grew it in 3, but all of those are just old cases with one more dose. In 6 that grew an oxide or a nitride, it grew no metal, but nothing else either. For 7 precursors, its temperatures of decomposition were a mean 219 K from the published ones (42% of the absolute temperature; +162 K with its sign), or 120 K (23%; +40 K) if their carbon can become graphite, against 85 K for guessing their median. Many of the published ones are only upper bounds, and one is disputed. On the old cases, which are no test of the changes, it grew the metal in 19 of the 24 that did (RPBE in 4, and rev-vdW-DF2 in 2 if every adsorbate crowds every other), and wrongly in 3 of the 11 that didn't. It was off by 78 K (16%; +58 K) in 18 lowest reported temperatures of growth, against 47 K for guessing, and by 267 K (50%; +255 K) in 8 of decomposition, or 126 K (24%; +37 K) with graphite, against 86 K. Temperatures outside 50 to 650 °C count as those ends, and without graphite 9 of the 15 precursors didn't decompose below 650 °C. Most of the processes that grew the metal burn the ligands of Ru, Rh or Ir, and none confirms the model's growth from a chloride, or of a silicide or an aluminide.", "The model also missed our pass mark on published processes for Co, Cu, Ni, Pt, W and four nitrides, with no silicide or aluminide among them. They were listed beforehand, but the model was then changed after runs on closely related cycles, and a few weren't calculated. In rev-vdW-DF2 it grew the metal in 13 of 15 that did (7 if every adsorbate crowds every other, and 4 in RPBE), though two of those were only a Cu precursor's own decomposition. The count stayed at 13 until more of nitrogen's steps were added, which made it 14, but that came after these results had been seen, so the gain is no test. It grew the metal in just 2 of 12 more that had been set aside as poorer tests. It grew a conducting nitride in 2 of 10 that did, and only from 450 °C. Of 28 that gave an oxide, another nitride or nothing, it wrongly grew the conductor in 11 (4 with that crowding), and nothing in 14. With O₂ or O₃ as the only co-reactant, all 12 processes of Co, Cu, Ni and W really gave oxides, but it gave the metal in 7. It was off by a mean 122 K (23% of the absolute temperature; +89 K with its sign) in 11 lowest reported temperatures of growth, most of all on the nitrides, against 79 K for guessing their median. In 11 temperatures of decomposition, many only bounds and none on Cu or Ni, it was off by 264 K (51%; +264 K), or 135 K (26%; +84 K) with graphite, against 66 K. Those figures count as 650 °C the 2 that didn't grow below that, and the 7 that didn't decompose (1 with graphite).", "Against the tabulated enthalpies of 26 whole reactions of 12 precursors (halides, carbonyls and RuO₄), for each molecule of precursor, the mean absolute error was 1.57 eV (47% of the mean size) in rev-vdW-DF2, 1.59 (47%) in r²SCAN+rVV10, 1.94 (57%) in optB88-vdW and 1.76 (52%) in RPBE. Every one was too far uphill in every method, so the methods' spread doesn't show this error. VASP repeated three of them in all but RPBE, and was a further 0.05 to 0.36 eV uphill (2% to 13% of the error). In rev-vdW-DF2, 93 differences between them of over 0.3 eV (5.1 on average) were 15% off, and 95% had the right sign. So rev-vdW-DF2 missed our pass mark (0.5 eV and 15%). For 3 that burn two precursors' ligands, the mean absolute error was 5.53 eV (8.9% of the mean size) in rev-vdW-DF2, 4.46 (7.1%) in r²SCAN+rVV10, 5.67 (9.1%) in optB88-vdW and 4.88 (7.8%) in RPBE. So rev-vdW-DF2 missed our pass mark (the same).", "Against 15 barriers of small molecules on Ru, Rh, Ir and NiAl, derived from measurements (three are those of functionals that match molecular beams, one of them RPBE), the mean absolute error was 0.41 eV (46% of the mean size) in rev-vdW-DF2, 0.50 (55%) in r²SCAN+rVV10, 0.35 (39%) in optB88-vdW and 0.16 (18%) in RPBE. On average rev-vdW-DF2 put the 7 from the gas 0.56 eV (77%) too low, the 5 splittings on the surface 0.29 eV (31%) too low and the 3 recombinations 0.28 eV (22%) too high. In rev-vdW-DF2, 29 differences between them of over 0.2 eV (0.87 on average) were 58% off, and 86% had the right sign. So rev-vdW-DF2 missed our pass mark (0.2 eV and 25%, with differences under 50% off and 85% right in sign). RPBE met it. Trends between faces are barely tested. No measured case had a halogen, a precursor or a large ligand, or was on Mo or a silicide.", "Against 9 binding energies of H, O and small molecules on Ru, Rh and Ir, derived from measurements, the mean absolute error was 0.33 eV (29% of the mean size) in rev-vdW-DF2, 0.49 (43%) in r²SCAN+rVV10, 0.33 (29%) in optB88-vdW and 0.29 (25%) in RPBE. In rev-vdW-DF2, all of them were too strong. RPBE's error is mostly that of NH₃ and two alkanes, which it binds too weakly or not at all. In rev-vdW-DF2, 7 differences between them of over 0.2 eV (0.61 on average) were 25% off, and 100% had the right sign. So rev-vdW-DF2 missed our pass mark (0.2 eV and 25%, with differences under 50% off and 85% right in sign). Trends between faces are barely tested. No measured case had a halogen, a precursor or a large ligand, or was on Mo or a compound."], "this_network": {"fragments": 108, "steps": {"with a saddle": 138, "with no saddle on their lowest proposed path": 10, "with an estimated top": 9, "dropped, since a fragment of theirs falls apart by itself": 5, "left out for want of a value": 3}, "layers": 19, "left_out": ["Sc(Me-amd)Cp2* + H* → ScCp2* + HMe-amd*", "SiCl* + H* → HCl* + Si*", "SiHCl* → SiCl* + H*"]}, "how_steps_are_given": "Each functional's list is the reaction energy and the barrier (electronic, in eV), and log10 of the rate constant per second at 200, 300 and 400 °C. All are for the bare face, and count from reactants that lie apart, so crowding changes them. A rate is the constant times each reactant's coverage, and a landing's is for one site at its dose's pressure. The bonds and the prefactor are rev-vdW-DF2's, and the prefactor goes with the electronic barrier at 300 °C. The lists of fastest steps rank only scissions, chosen transfers and desorption, and not additions or most other reverse steps, which may be faster.", "cycle": {"simulation": "rev-vdW-DF2's at 450 °C", "outcome": "self-limited growth, with solid ScN favoured", "its last cycle's balance for each Sc atom, to two figures, without traces but with side reactions, which an endless supply of gas can make huge": "1.2 Sc(Me-amd)Cp2(g) + 5.1 SiCl4(g) + 3.4 H2(g) → 0.98 ScSi(s) + 0.22 ScCl3(g) + 0.23 CpH(g) + 4.1 SiCl2(g) + 0.21 C2H4(g) + 7.5 C2H2(g) + 0.39 HCN(g) + N2(g) + 0.28 CH4(g) + 12 HCl(g)", "doubt": "For its gases to leave at 450 °C, the model's crowding has to weaken their binding: ScCl3's by at least 1.3 eV. On a real face they may stay, or react in another way.", "route": "One closed route along that cycle's net flows, for one unit of ScSi. Others run beside it, so its net reaction needn't be the balance. On balance this route takes up no H2.", "net": {"reaction": "Sc(Me-amd)Cp2(g) + 3/2 SiCl4(g) → ScSi(s) + 1/2 SiCl2(g) + 7 C2H2(g) + N2(g) + 5 HCl(g)", "agreement": "The functionals agree on the sign at 300 °C, where they differ by up to 4.38 eV, or 36% of its mean size.", "by_other_methods": {"about": "Enthalpy at 298 K, partly from measurement. The gases and the solid's free atoms are in each method, in Gaussians, with rev-vdW-DF2's vibrations. The atoms condense by their elements' measured enthalpies of sublimation (CRC Handbook, 2000), and a compound forms from its elements in rev-vdW-DF2. It has no spin–orbit coupling, whose lowering of a heavy atom would put deposition further downhill. No rate or simulation uses it. Against the tabulated enthalpies of 12 reductions of gaseous halides and oxides by H₂, the mean absolute error was 0.46 eV (20% of the mean size) in ωB97M-V, 0.55 (23%) in ωB97M(2) and 0.35 (15%) in CCSD(T). So ωB97M-V missed our pass mark (0.5 eV and 15%). On the 26 reactions by which the slabs' methods were checked, the mean absolute error was 0.72 eV (21% of the mean size) in ωB97M-V, 0.85 (25%) in ωB97M(2) and 0.32 (9.4%) in CCSD(T). On the 3 that burn ligands, the mean absolute error was 1.68 eV (2.7% of the mean size) in ωB97M-V, 1.68 (2.7%) in ωB97M(2) and 0.32 (2.1%) in CCSD(T) (on the 1 that gave a value). No scored case had Rh or Ir.", "enthalpy_at_25_°C_eV": {"CCSD(T)": 21.0, "ωB97M-V": 21.58, "ωB97M(2)": 21.3}}}, "doses": [{"dose": "Sc(Me-amd)Cp2", "sum": "3/2 ScSi(s) + Sc(Me-amd)Cp2(g) → 1/2 Sc5Si3(s) + 2 cyclo[CCCCHCH]* + CHCC* + 7 H2(g) + CN* + N*", "steps": [{"step": "Sc(Me-amd)Cp2(g) → Sc(Me-amd)Cp2*", "rev-vdW-DF2": [-2.62, 0.0, 3.7, 3.7, 3.6], "r²SCAN+rVV10": [-2.67, 0.0, 3.7, 3.7, 3.6], "optB88-vdW": [-2.8, 0.0, 3.7, 3.7, 3.6], "RPBE": [0.06, 0.06, -6.1, -5.9, -5.7]}, {"step": "Sc(Me-amd)Cp2* → Sc(Me-amd)(Cp)* + (Cp)*", "rev-vdW-DF2": [-0.71, 0.1, 12.4, 12.6, 12.7], "r²SCAN+rVV10": [-0.68, 0.09, 12.5, 12.6, 12.7], "optB88-vdW": [-0.67, 0.07, 12.7, 12.8, 12.9], "RPBE": [-1.14, 0.0, 13.0, 13.1, 13.1], "bonds_at_the_saddle": "Sc–C 3.10 Å", "log10_prefactor": 13.4}, {"step": "Sc(Me-amd)(Cp)* → Sc(Me-amd)* + (Cp)*", "rev-vdW-DF2": [1.22, 1.71, -4.7, -1.6, 0.6], "r²SCAN+rVV10": [1.19, 1.7, -4.5, -1.5, 0.7], "optB88-vdW": [1.2, 1.64, -3.9, -0.9, 1.2], "RPBE": [1.04, 1.59, -3.4, -0.5, 1.5], "bonds_at_the_saddle": "Sc–C 3.18 Å", "log10_prefactor": 13.5}, {"step": "Sc(Me-amd)* → Sc(CH3NC(CH3)NCH2)* + H*", "rev-vdW-DF2": [0.11, 1.01, 3.6, 5.2, 6.3], "r²SCAN+rVV10": [0.11, 1.07, 2.9, 4.6, 5.8], "optB88-vdW": [0.07, 1.01, 3.6, 5.2, 6.3], "RPBE": [0.16, 1.1, 2.6, 4.4, 5.6], "bonds_at_the_saddle": "C–H 1.71 Å", "log10_prefactor": 14.1}, {"step": "Sc(CH3NC(CH3)NCH2)* → Sc* + CH3NC(CH3)NCH2*", "rev-vdW-DF2": [1.33, 1.63, -4.8, -1.7, 0.4], "r²SCAN+rVV10": [1.5, 1.83, -6.8, -3.5, -1.1], "optB88-vdW": [1.31, 1.59, -4.3, -1.4, 0.7], "RPBE": [1.13, 1.56, -4.0, -1.1, 0.9], "bonds_at_the_saddle": "Sc–N 4.23 Å", "log10_prefactor": 12.6}, {"step": "CH3NC(CH3)NCH2* → CH3NC(CH3)N* + CH2*", "rev-vdW-DF2": [-0.04, 1.3, 0.6, 2.9, 4.5], "r²SCAN+rVV10": [-0.09, 1.41, -0.6, 1.9, 3.7], "optB88-vdW": [-0.08, 1.22, 1.4, 3.6, 5.1], "RPBE": [-0.13, 0.7, 3.0, 4.7], "bonds_at_the_saddle": "C–N 2.28 Å", "log10_prefactor": 14.3}, {"step": "(Cp)* → cyclo[CCHCHCHCH]* + H*", "times": "2", "rev-vdW-DF2": [0.44, 1.57, -2.5, 0.2, 2.0], "r²SCAN+rVV10": [0.42, 1.66, -3.5, -0.7, 1.3], "optB88-vdW": [0.38, 1.62, -3.1, -0.3, 1.6], "RPBE": [0.47, 1.72, -4.1, -1.2, 0.8], "bonds_at_the_saddle": "C–H 1.59 Å", "log10_prefactor": 13.9}, {"step": "CH3NC(CH3)N* → CH3CNCH3* + N*", "rev-vdW-DF2": [0.52, 1.04, 1.6, 3.4, 4.7], "r²SCAN+rVV10": [0.6, 1.09, 1.1, 3.0, 4.3], "optB88-vdW": [0.5, 1.04, 1.5, 3.3, 4.6], "RPBE": [0.79, 1.46, -2.9, -0.3, 1.5], "bonds_at_the_saddle": "C–N 1.95 Å", "log10_prefactor": 12.5}, {"step": "cyclo[CCHCHCHCH]* → cyclo[CCCHCHCH]* + H*", "times": "2", "rev-vdW-DF2": [0.13, 1.21, 2.5, 4.4, 5.8], "r²SCAN+rVV10": [0.09, 1.25, 2.1, 4.1, 5.5], "optB88-vdW": [0.15, 1.26, 2.0, 4.0, 5.4], "RPBE": [0.4, 1.56, -1.2, 1.3, 3.1], "bonds_at_the_saddle": "C–H 1.82 Å", "log10_prefactor": 15.0}, {"step": "cyclo[CCCHCHCH]* → cyclo[CCCCHCH]* + H*", "times": "2", "rev-vdW-DF2": [0.27, 1.38, -0.9, 1.5, 3.1], "r²SCAN+rVV10": [0.25, 1.43, -1.4, 1.0, 2.8], "optB88-vdW": [0.2, 1.38, -0.9, 1.5, 3.1], "RPBE": [0.27, 1.43, -1.4, 1.0, 2.7], "bonds_at_the_saddle": "C–H 1.66 Å", "log10_prefactor": 13.6}, {"step": "CH3CNCH3* → CH3NCCH2* + H*", "rev-vdW-DF2": [-0.31, 0.74, 5.6, 6.7, 7.4], "r²SCAN+rVV10": [-0.33, 0.8, 5.0, 6.1, 7.0], "optB88-vdW": [-0.32, 0.76, 5.4, 6.5, 7.3], "RPBE": [0.05, 1.14, 1.3, 3.1, 4.4], "bonds_at_the_saddle": "C–H 1.71 Å", "log10_prefactor": 13.1}, {"step": "CH3NCCH2* → CH3NCCH* + H*", "rev-vdW-DF2": [-0.14, 0.87, 5.5, 6.9, 7.8], "r²SCAN+rVV10": [-0.17, 0.9, 5.1, 6.6, 7.6], "optB88-vdW": [-0.21, 0.82, 6.0, 7.3, 8.2], "RPBE": [-0.19, 0.87, 5.4, 6.8, 7.8], "bonds_at_the_saddle": "C–H 1.86 Å", "log10_prefactor": 14.5}, {"step": "CH3NCCH* → CH3N* + CHC*", "rev-vdW-DF2": [0.88, 1.4, -0.9, 1.6, 3.3], "r²SCAN+rVV10": [0.93, 1.47, -1.7, 0.9, 2.8], "optB88-vdW": [0.81, 1.34, -0.3, 2.1, 3.7], "RPBE": [0.96, 1.49, -1.9, 0.7, 2.6], "bonds_at_the_saddle": "C–N 2.18 Å", "log10_prefactor": 13.8}, {"step": "CH3N* → CH2N* + H*", "rev-vdW-DF2": [-0.01, 0.71, 7.3, 8.3, 9.0], "r²SCAN+rVV10": [-0.01, 0.77, 6.7, 7.8, 8.6], "optB88-vdW": [-0.07, 0.71, 7.2, 8.3, 9.0], "RPBE": [-0.14, 0.65, 7.9, 8.8, 9.5], "bonds_at_the_saddle": "C–H 1.69 Å", "log10_prefactor": 14.5}, {"step": "CH2N* → HCN* + H*", "rev-vdW-DF2": [0.19, 0.78, 5.9, 7.1, 7.9], "r²SCAN+rVV10": [0.18, 0.86, 5.0, 6.4, 7.3], "optB88-vdW": [0.11, 0.78, 5.9, 7.1, 7.9], "RPBE": [0.17, 0.87, 4.9, 6.3, 7.2], "bonds_at_the_saddle": "C–H 1.60 Å", "log10_prefactor": 13.9}, {"step": "HCN* → CN* + H*", "rev-vdW-DF2": [-0.59, 0.55, 8.7, 9.5, 10.0], "r²SCAN+rVV10": [-0.69, 0.57, 8.5, 9.3, 9.9], "optB88-vdW": [-0.64, 0.59, 8.2, 9.1, 9.7], "RPBE": [-0.65, 0.58, 8.3, 9.2, 9.8], "bonds_at_the_saddle": "C–H 1.42 Å", "log10_prefactor": 14.3}, {"step": "CHC* → C2* + H*", "rev-vdW-DF2": [-0.18, 0.83, 5.2, 6.5, 7.5], "r²SCAN+rVV10": [-0.22, 0.86, 4.8, 6.2, 7.2], "optB88-vdW": [-0.19, 0.89, 4.5, 6.0, 7.0], "RPBE": [-0.1, 0.98, 3.6, 5.2, 6.3], "bonds_at_the_saddle": "C–H 1.62 Å", "log10_prefactor": 13.8}, {"step": "CH2* → CH* + H*", "rev-vdW-DF2": [-0.17, 0.93, 4.3, 5.8, 6.9], "r²SCAN+rVV10": [-0.21, 1.01, 3.5, 5.1, 6.3], "optB88-vdW": [-0.22, 0.93, 4.3, 5.8, 6.9], "RPBE": [-0.18, 1.0, 3.5, 5.2, 6.3], "bonds_at_the_saddle": "C–H 1.65 Å", "log10_prefactor": 14.0}, {"step": "C2* + CH* → CHCC*", "rev-vdW-DF2": [-0.28, 1.09, 1.1, 3.1, 4.6], "r²SCAN+rVV10": [-0.22, 1.19, 0.0, 2.2, 3.8], "optB88-vdW": [-0.27, 1.14, 0.6, 2.7, 4.2], "RPBE": [-0.32, 1.17, 0.3, 2.4, 4.0], "bonds_at_the_saddle": "C–C 2.10 Å", "log10_prefactor": 12.7}, {"step": "2 H* → H2*", "times": "7", "rev-vdW-DF2": [0.55, 1.13, 2.1, 4.2, 5.7], "r²SCAN+rVV10": [0.62, 1.21, 1.3, 3.5, 5.1], "optB88-vdW": [0.6, 1.19, 1.5, 3.7, 5.2], "RPBE": [0.55, 1.19, 1.5, 3.7, 5.2], "bonds_at_the_saddle": "H–H 1.36 Å", "log10_prefactor": 14.1}, {"step": "H2* → H2(g)", "times": "7", "rev-vdW-DF2": [0.22, 0.22, 11.9, 12.1, 12.3], "r²SCAN+rVV10": [0.24, 0.24, 11.7, 11.9, 12.1], "optB88-vdW": [0.22, 0.22, 11.8, 12.1, 12.2], "RPBE": [0.05, 0.05, 13.0, 13.1, 13.1], "log10_prefactor": 14.0}, {"step": "Sc* → Sc(s)"}, {"step": "5/2 ScSi(s) → 1/2 Sc5Si3(s) + Si*"}, {"step": "Sc(s) + Si* → ScSi(s)"}]}, {"dose": "SiCl4", "sum": "1/2 Sc5Si3(s) + 3/2 SiCl4(g) + 2 cyclo[CCCCHCH]* + CHCC* + CN* + N* → 5/2 ScSi(s) + 1/2 SiCl2(g) + N2(g) + 5 HCl(g) + 7 C2*", "steps": [{"step": "SiCl4(g) → SiCl3* + Cl*", "times": "3/2", "note": "No minimum was found for SiCl4*, whose pieces stand for it.", "rev-vdW-DF2": [-4.11, 0.0, 4.8, 4.8, 4.7], "r²SCAN+rVV10": [-4.1, 0.0, 4.8, 4.8, 4.7], "optB88-vdW": [-4.31, 0.0, 4.8, 4.8, 4.7], "RPBE": [-3.07, 0.0, 4.8, 4.8, 4.7]}, {"step": "cyclo[CCCCHCH]* → CCHCHCC*", "times": "2", "rev-vdW-DF2": [0.82, 1.04, 2.5, 4.4, 5.7], "r²SCAN+rVV10": [0.88, 1.15, 1.4, 3.5, 4.9], "optB88-vdW": [0.79, 1.02, 2.7, 4.6, 5.9], "RPBE": [0.9, 1.13, 1.5, 3.6, 5.0], "bonds_at_the_saddle": "C–C 2.30 Å", "log10_prefactor": 13.6}, {"step": "SiCl3* → SiCl2* + Cl*", "times": "3/2", "rev-vdW-DF2": [-1.28, 0.0, 12.3, 12.3, 12.3], "r²SCAN+rVV10": [-1.3, 0.01, 12.2, 12.3, 12.3], "optB88-vdW": [-1.31, 0.0, 12.3, 12.3, 12.3], "RPBE": [-1.18, 0.01, 12.2, 12.2, 12.3], "bonds_at_the_saddle": "Cl–Si 2.56 Å", "log10_prefactor": 12.3}, {"step": "CCHCHCC* → CHCHC* + C2*", "times": "2", "rev-vdW-DF2": [-0.15, 0.96, 3.1, 4.8, 6.1], "r²SCAN+rVV10": [-0.25, 0.96, 3.1, 4.9, 6.1], "optB88-vdW": [-0.23, 0.95, 3.2, 4.9, 6.1], "RPBE": [-0.22, 1.0, 2.7, 4.5, 5.8], "bonds_at_the_saddle": "C–C 1.92 Å", "log10_prefactor": 13.3}, {"step": "SiCl2* → SiCl* + Cl*", "rev-vdW-DF2": [-1.14, 0.02, 12.3, 12.3, 12.3], "r²SCAN+rVV10": [-1.32, 0.01, 12.4, 12.4, 12.4], "optB88-vdW": [-1.2, 0.01, 12.4, 12.4, 12.4], "RPBE": [-1.27, 0.0, 12.6, 12.6, 12.6], "bonds_at_the_saddle": "Si–Cl 2.60 Å", "log10_prefactor": 12.5}, {"step": "SiCl2* → SiCl2(g)", "times": "1/2", "rev-vdW-DF2": [3.24, 3.24, -17.0, -11.2, -7.1], "r²SCAN+rVV10": [3.43, 3.43, -19.1, -12.9, -8.6], "optB88-vdW": [3.29, 3.29, -17.5, -11.6, -7.5], "RPBE": [2.38, 2.38, -7.9, -3.7, -0.7], "log10_prefactor": 17.3}, {"step": "CHCHC* → CHCC* + H*", "times": "2", "rev-vdW-DF2": [0.42, 1.61, -2.2, 0.5, 2.5], "r²SCAN+rVV10": [0.43, 1.72, -3.4, -0.4, 1.6], "optB88-vdW": [0.4, 1.65, -2.6, 0.2, 2.2], "RPBE": [0.47, 1.73, -3.5, -0.5, 1.6], "bonds_at_the_saddle": "C–H 1.62 Å", "log10_prefactor": 14.7}, {"step": "CHCC* → C2* + CH*", "times": "3", "rev-vdW-DF2": [0.28, 1.37, -1.5, 1.0, 2.7], "r²SCAN+rVV10": [0.22, 1.41, -1.9, 0.6, 2.4], "optB88-vdW": [0.27, 1.41, -1.9, 0.6, 2.4], "RPBE": [0.32, 1.49, -2.7, -0.1, 1.8], "bonds_at_the_saddle": "C–C 2.10 Å", "log10_prefactor": 13.0}, {"step": "SiCl* → Cl* + Si*", "rev-vdW-DF2": [-1.16, 0.02, 11.9, 12.0, 12.0], "r²SCAN+rVV10": [-1.39, 0.0, 12.4, 12.4, 12.4], "optB88-vdW": [-1.19, 0.0, 12.1, 12.2, 12.2], "RPBE": [-1.32, 0.0, 12.6, 12.5, 12.5], "bonds_at_the_saddle": "Si–Cl 3.17 Å", "log10_prefactor": 12.2}, {"step": "1/2 Sc5Si3(s) + Si* → 5/2 ScSi(s)"}, {"step": "CN* → C* + N*", "rev-vdW-DF2": [0.91, 1.95, -8.1, -4.6, -2.1], "r²SCAN+rVV10": [1.04, 2.06, -9.2, -5.5, -2.9], "optB88-vdW": [0.96, 1.97, -8.3, -4.7, -2.2], "RPBE": [1.39, 2.25, -11.3, -7.2, -4.3], "bonds_at_the_saddle": "C–N 2.06 Å", "log10_prefactor": 12.6}, {"step": "CH* → C* + H*", "times": "3", "rev-vdW-DF2": [0.51, 1.23, 0.9, 3.0, 4.5], "r²SCAN+rVV10": [0.59, 1.33, -0.1, 2.2, 3.8], "optB88-vdW": [0.5, 1.21, 1.2, 3.2, 4.7], "RPBE": [0.7, 0.3, 2.5, 4.1], "bonds_at_the_saddle": "C–H 1.84 Å", "log10_prefactor": 13.8}, {"step": "Cl* + H* → HCl(g)", "times": "5", "note": "No minimum was found for HCl*, whose pieces stand for it.", "rev-vdW-DF2": [2.94, 2.94, -15.9, -10.5, -6.7], "r²SCAN+rVV10": [3.12, 3.12, -17.9, -12.1, -8.1], "optB88-vdW": [3.08, 3.08, -17.5, -11.8, -7.8], "RPBE": [2.57, 2.57, -12.0, -7.2, -3.9], "log10_prefactor": 15.3}, {"step": "2 C* → C2*", "times": "2", "rev-vdW-DF2": [-1.3, 1.26, 0.1, 2.4, 4.0], "r²SCAN+rVV10": [-1.4, 1.26, 0.1, 2.4, 4.0], "optB88-vdW": [-1.31, 1.19, 0.8, 3.0, 4.5], "RPBE": [-1.6, 0.94, 3.4, 5.1, 6.3], "bonds_at_the_saddle": "C–C 2.31 Å", "log10_prefactor": 13.4}, {"step": "2 N* → N2*", "note": "Its lowest proposed path had no saddle. Any further barrier is the height of a pose on that path over the lowest one.", "rev-vdW-DF2": [1.14, -0.7, 1.8, 3.6], "r²SCAN+rVV10": [1.19, 1.27, -0.4, 2.1, 3.8], "optB88-vdW": [1.19, 1.34, -1.2, 1.4, 3.2], "RPBE": [0.78, 1.22, 0.1, 2.5, 4.1], "log10_prefactor": 13.2}, {"step": "N2* → N2(g)", "rev-vdW-DF2": [0.76, 0.76, 8.2, 9.5, 10.4], "r²SCAN+rVV10": [0.73, 0.73, 8.6, 9.8, 10.7], "optB88-vdW": [0.82, 0.82, 7.6, 9.0, 10.0], "RPBE": [0.24, 0.24, 13.0, 13.1, 13.1], "log10_prefactor": 16.2}]}, {"dose": "H2", "sum": "7 H2(g) + 7 C2* → 7 C2H2(g)", "steps": [{"step": "H2(g) → H2*", "times": "7", "rev-vdW-DF2": [-0.22, 0.0, 5.8, 5.7, 5.7], "r²SCAN+rVV10": [-0.24, 0.0, 5.8, 5.7, 5.7], "optB88-vdW": [-0.22, 0.0, 5.8, 5.7, 5.7], "RPBE": [-0.05, 0.0, 5.1, 5.2, 5.3]}, {"step": "H2* → 2 H*", "times": "7", "rev-vdW-DF2": [-0.55, 0.59, 7.3, 8.2, 8.8], "r²SCAN+rVV10": [-0.62, 0.59, 7.3, 8.1, 8.7], "optB88-vdW": [-0.6, 0.59, 7.3, 8.1, 8.7], "RPBE": [-0.55, 0.64, 6.7, 7.7, 8.3], "bonds_at_the_saddle": "H–H 1.36 Å", "log10_prefactor": 13.3}, {"step": "C2* + H* → CHC*", "times": "7", "rev-vdW-DF2": [0.18, 1.01, 2.5, 4.3, 5.6], "r²SCAN+rVV10": [0.22, 1.09, 1.6, 3.6, 5.0], "optB88-vdW": [0.19, 1.08, 1.7, 3.7, 5.1], "RPBE": [0.1, 1.08, 1.7, 3.7, 5.1], "bonds_at_the_saddle": "C–H 1.62 Å", "log10_prefactor": 13.2}, {"step": "CHC* + H* → C2H2*", "times": "7", "rev-vdW-DF2": [-0.19, 0.78, 4.8, 6.2, 7.2], "r²SCAN+rVV10": [-0.16, 0.84, 4.1, 5.7, 6.8], "optB88-vdW": [-0.07, 0.82, 4.3, 5.8, 6.9], "RPBE": [-0.09, 0.85, 4.0, 5.5, 6.6], "bonds_at_the_saddle": "C–H 1.70 Å", "log10_prefactor": 13.0}, {"step": "C2H2* → C2H2(g)", "times": "7", "rev-vdW-DF2": [2.1, 2.1, -4.8, -1.0, 1.6], "r²SCAN+rVV10": [2.21, 2.21, -6.0, -2.0, 0.8], "optB88-vdW": [2.05, 2.05, -4.3, -0.6, 2.0], "RPBE": [1.4, 1.4, 2.6, 5.1, 6.9], "log10_prefactor": 17.4}]}]}, "competing_reactions": {"fastest_steps_of_each_reactant_and_ligand": {"Sc(Me-amd)Cp2*": [{"step": "Sc(Me-amd)Cp2* → Sc(Me-amd)(Cp)* + (Cp)*", "values": "as above"}, {"step": "Sc(Me-amd)Cp2* → Sc(cyclo[CCHCHCHCH])(Me-amd)(Cp)* + H*", "rev-vdW-DF2": [-0.24, 0.94, 5.0, 6.5, 7.5], "r²SCAN+rVV10": [-0.31, 0.99, 4.4, 6.0, 7.2], "optB88-vdW": [-0.29, 0.95, 4.9, 6.4, 7.5], "RPBE": [-0.32, 0.95, 4.9, 6.4, 7.5], "bonds_at_the_saddle": "C–H 1.67 Å", "log10_prefactor": 14.7}, {"step": "Sc(Me-amd)Cp2* → ScCp2* + Me-amd*", "rev-vdW-DF2": [-0.17, 0.87, 4.5, 6.2, 7.3], "r²SCAN+rVV10": [-0.22, 0.84, 4.9, 6.5, 7.6], "optB88-vdW": [-0.09, 0.85, 4.7, 6.3, 7.5], "RPBE": [-0.82, 0.54, 8.1, 9.1, 9.8], "bonds_at_the_saddle": "Sc–N 2.65 Å", "log10_prefactor": 13.8}, {"step": "Sc(Me-amd)Cp2* → Sc(Me-amd)Cp2(g)", "rev-vdW-DF2": [2.62, 2.62, -5.8, -0.9, 2.4], "r²SCAN+rVV10": [2.67, 2.67, -6.3, -1.4, 2.0], "optB88-vdW": [2.8, 2.8, -7.7, -2.6, 1.0], "RPBE": [-0.06, 0.0, 13.0, 13.1, 13.1], "log10_prefactor": 22.1}], "H2*": [{"step": "H2* → H2(g)", "values": "as above"}, {"step": "H2* → 2 H*", "values": "as above"}], "Me-amd*": [{"step": "Me-amd* → CH3NC(CH3)NCH2* + H*", "rev-vdW-DF2": [0.45, 1.42, -0.4, 1.9, 3.6], "r²SCAN+rVV10": [0.49, 1.54, -1.6, 0.9, 2.7], "optB88-vdW": [0.4, 1.45, -0.7, 1.7, 3.4], "RPBE": [0.57, 1.53, -1.6, 0.9, 2.7], "bonds_at_the_saddle": "C–H 1.84 Å", "log10_prefactor": 14.4}, {"step": "Me-amd* → CH3CNCH3* + CH3N*", "rev-vdW-DF2": [0.76, 1.65, -4.0, -1.2, 0.8], "r²SCAN+rVV10": [0.86, 1.8, -5.7, -2.6, -0.3], "optB88-vdW": [0.73, 1.56, -3.2, -0.5, 1.5], "RPBE": [0.98, 2.02, -8.0, -4.5, -2.0], "bonds_at_the_saddle": "N–C 2.12 Å", "log10_prefactor": 13.3}], "(Cp)*": [{"step": "(Cp)* → cyclo[CCHCHCHCH]* + H*", "values": "as above"}]}, "the_precursor_alone": {"about": "One dose and purge of the precursor on the clean face at 400 °C, in rev-vdW-DF2's simulation.", "gases_given_off_less_taken_up_per_nm2": {"H2(g)": 3.6, "Sc(Me-amd)Cp2(g)": -0.86, "CpH(g)": 0.0084}, "left_on_each_nm2": {"cyclo[CCCCHCH]*": 1.3, "N*": 0.48, "Sc(Me-amd)(Cp)*": 0.41, "CN*": 0.39, "CHCC*": 0.27, "C*": 0.11}, "one_of_its_routes": "Sc(Me-amd)Cp2(g) → Sc(Me-amd)(Cp)* + cyclo[CCCCHCH]* + 3/2 H2(g)", "steps": [{"step": "Sc(Me-amd)Cp2(g) → Sc(Me-amd)Cp2*", "values": "as above"}, {"step": "Sc(Me-amd)Cp2* → Sc(Me-amd)(Cp)* + (Cp)*", "values": "as above"}, {"step": "(Cp)* → cyclo[CCHCHCHCH]* + H*", "values": "as above"}, {"step": "cyclo[CCHCHCHCH]* → cyclo[CCCHCHCH]* + H*", "values": "as above"}, {"step": "cyclo[CCCHCHCH]* → cyclo[CCCCHCH]* + H*", "values": "as above"}, {"step": "2 H* → H2*", "times": "3/2", "values": "as above"}, {"step": "H2* → H2(g)", "times": "3/2", "values": "as above"}]}, "by_thermodynamics": {"about": "Each reactant's most favourable overall reaction by itself or with the film, whatever its rate, among the calculated solids and this network's gases, by rev-vdW-DF2's free energy at 300 °C.", "Sc(Me-amd)Cp2": {"reaction": "21/2 ScSi(s) + Sc(Me-amd)Cp2(g) → 19/2 ScH2(s) + 2 ScN(s) + 21/2 SiC(s) + 7/2 C(s)", "agreement": "The functionals agree on the sign at 300 °C, where they differ by up to 9.52 eV, or 87% of its mean size."}, "SiCl4": {"reaction": "4/3 ScSi(s) + SiCl4(g) → 4/3 ScCl3(s) + 7/3 Si(s)"}, "H2": "none"}, "decomposition_in_the_gas": {"method": "Single points in Gaussian bases in our DFT code, on PBE0-D3(BJ) structures, for the single steps that a search with the learned potential OrbMol-v2 found likeliest. Saddles have transition-state theory's rates, and bonds that break without one a ceiling, from rejoining at every collision. The rates are for 10 Pa of the vapour in 100 Pa of N2, and are forward ones alone, so less is lost where the products rejoin. Surfaces, chains and routes of several steps aren't counted, and can be far faster. Against 5 measured rates of silanes' and aluminium alkyls' eliminations at high pressure, the rates were off by a mean factor of 18.1 in ωB97M-V, 19.8 in PBE0-D3(BJ) and 86.0 in r²SCAN-D4. As free-energy barriers, in ωB97M-V, 8 differences between them of over 0.2 eV (0.68 on average) were 29% off, and 100% had the right sign. So ωB97M-V missed our pass mark (tenfold, with differences under 50% off and 85% right in sign). No transition metal's rate was checked, nor the slowing at low pressure. These rates aren't in the simulation.", "Sc(Me-amd)Cp2": {"fastest_at_400_°C": "Sc(Me-amd)Cp2 → Sc(CH3)Cp2 + CH3NCNCH3", "doubts": ["The total lacks Sc(Me-amd)Cp2 → ScHCp2 + CH3NC(CH3)NCH2, which has no rate but may be faster."], "log10 of a ceiling on the calculated channels' forward rate per second at 200, 300 and 400 °C": {"ωB97M-V": [-14.4, -9.5, -6.1], "PBE0-D3(BJ)": [-13.9, -8.6, -5.5], "r²SCAN-D4": [-12.3, -7.7, -4.3], "ωB97M(2)": [-14.4, -9.6, -6.1], "CCSD(T)": [-14.2, -9.4, -6.0]}}, "SiCl4": {"fastest_at_400_°C": "SiCl4 → SiCl3 + Cl", "log10 of a ceiling on the calculated channels' forward rate per second at 200, 300 and 400 °C": {"ωB97M-V": [-33.7, -25.2, -19.3], "PBE0-D3(BJ)": [-31.8, -23.6, -18.0], "r²SCAN-D4": [-31.6, -23.5, -17.9], "ωB97M(2)": [-33.3, -24.9, -19.1], "CCSD(T)": [-32.7, -24.4, -18.6]}}, "H2": {"fastest_at_400_°C": "H2 → 2 H", "log10 of a ceiling on the calculated channels' forward rate per second at 200, 300 and 400 °C": {"ωB97M-V": [-39.8, -31.6, -25.8], "PBE0-D3(BJ)": [-38.0, -30.1, -24.5], "r²SCAN-D4": [-39.4, -31.3, -25.6], "ωB97M(2)": [-39.8, -31.6, -25.8], "CCSD(T)": [-40.2, -31.9, -26.1]}}}}, "simulated_growth": {"about": "Simulated every 25 °C. Growth is the metal's atoms a nm² in the last cycle, and counts from 0.15. It's unlimited, as in chemical vapour deposition, if it's over 30 or if a dose of the precursor by itself still deposits over a quarter as much after 200 to 1,900 s of it, on the shared steps, which lack any traps or routes that this cycle's add. That deposit may then still be changing, by tenfold or more. What one reactant deposits otherwise is named at about that share, and etching is a net loss of the metal. Such rates assume an endless supply of gas. Self-limited growth needn't be saturated, since the cycle may clear the residues that stop a reactant by itself. A window is where growth is self-limited, the metal's share of the deposit is within 9 at.% of the film's, the precursor doesn't go on depositing with its residues, and no foreign solid is named. One is named only if it's favoured at the end of every dose (in unlimited growth, of the precursor's), among the elements and the incomplete set of compounds, nearly all binary, that were calculated. The face also has to hold over one atom a nm² of each of its foreign elements, even if only in whole ligands, so a solid may be favoured within a window too. Of several, the one that gains most for each of its atoms is named, though another may be more stable. All four functionals put every checked deposition from a halide, a carbonyl or RuO4 too far uphill, by about half of its enthalpy's mean size, so a lack of growth, or etching, may be false even where they agree.", "doubt": "As the precursor lands, a ligand already lets go of much of its hold on the metal, so its binding includes that, and its first barriers aren't those of the whole molecule. Whether a search finds such a form is partly chance, and can make similar precursors' binding differ by over 2 eV. The precursor's carbon has no sink in the model's main runs, so any that stays shuts the face, and limits the growth by assumption. A lack of deposition by the precursor alone, or a window's upper end, is therefore no sign that it's stable. In the other limit, if its carbon can also become graphite with no barrier, which may be too easy, the precursor alone first goes on depositing at 450 °C in rev-vdW-DF2. Only bare C atoms and chains become graphite, so any other fragments can jam the face, and delay that by over 100 K. Near or below the simulated amounts of Cl* and N*, DFT's layers rebuild the face or react, so their saturation is unsure, and a real face may go on reacting.", "rev-vdW-DF2": {"outcomes": {"50 to 100 °C": "no growth of ScSi, with solid ScCl3 favoured", "125 to 200 °C": "no growth of ScSi, with solid C favoured", "225 to 425 °C": "no growth of ScSi, with solid ScN favoured", "450 to 475 °C": "self-limited growth, with solid ScN favoured", "500 °C": "no growth of ScSi, with solid ScN favoured", "525 °C": "no growth of ScSi, with solid C favoured", "550 to 650 °C": "self-limited growth, with solid C favoured"}, "°C": [100, 150, 200, 250, 300, 350, 400], "Sc in a cycle": [0, 0, 0, 0, 0, 0.02, 0.06], "Si in a cycle": [0, 0, 0, 0, 0.0057, 0.013, 0.038], "Sc from the precursor alone, with no sink for its carbon": [0, 0, 0, 0, 0, 0.026, 0], "Sc from the precursor alone, if its residues can form solids, and its carbon graphite, with no barrier": [0, 0, 0, 0, 0, 0.021, 0.049], "still_changing_in_the_last_cycle": "350 °C", "C left in broken ligands by its first dose": [0, 0.0077, 0.18, 2.8, 5.8, 6.4, 8.1], "at_400_°C_where_the_cycles_give_no_growth": {"left_on_each_nm2": {"N*": 8.6, "Cl*": 6.8, "cyclo[CCCCHCH]*": 0.73, "C2*": 0.18}}}, "r²SCAN+rVV10": {"outcomes": {"50 to 150 °C": "no growth of ScSi, with solid ScCl3 favoured", "175 to 200 °C": "no growth of ScSi, with solid C favoured", "225 °C": "no growth of ScSi, with solid ScN favoured", "250 °C": "no growth of ScSi, with solid C favoured", "275 to 550 °C": "no growth of ScSi, with solid ScN favoured", "575 to 600 °C": "self-limited growth, with solid ScN favoured", "625 to 650 °C": "self-limited growth, with solid C favoured"}, "°C": [100, 150, 200, 250, 300, 350, 400], "Sc in a cycle": [0, 0, 0, 0, 0, 0, 0], "Si in a cycle": [0, 0, 0, 0, 0, 0, 0], "Sc from the precursor alone, with no sink for its carbon": [0, 0, 0, 0, 0, 0, 0.0099], "Sc from the precursor alone, if its residues can form solids, and its carbon graphite, with no barrier": [0, 0, 0, 0, 0, 0, 0.014], "still_changing_in_the_last_cycle": "450 °C", "C left in broken ligands by its first dose": [0, 0, 0.07, 0.87, 5.6, 7.5, 11], "at_400_°C_where_the_cycles_give_no_growth": {"left_on_each_nm2": {"Cl*": 6.8, "N*": 4.5, "Sc(cyclo[CCHCHCHCH])(Cp)*": 1.4}, "most_limiting_step": "The face is still slowly filling with N, of which the doses remove less than they bring."}}, "optB88-vdW": {"outcomes": {"50 to 100 °C": "no growth of ScSi, with solid ScCl3 favoured", "125 to 200 °C": "no growth of ScSi, with solid C favoured", "225 to 475 °C": "no growth of ScSi, with solid ScN favoured", "500 °C": "self-limited growth, with solid ScN favoured", "525 to 550 °C": "no growth of ScSi, with solid ScN favoured", "575 to 600 °C": "no growth of ScSi, with solid C favoured", "625 °C": "self-limited growth, with solid C favoured", "650 °C": "no growth of ScSi, with solid C favoured"}, "°C": [100, 150, 200, 250, 300, 350, 400], "Sc in a cycle": [0, 0, 0, 0, 0, 0.022, 0.012], "Si in a cycle": [0, 0, 0, 0, 0, 0.0058, 0.011], "Sc from the precursor alone, with no sink for its carbon": [0, 0, 0, 0, 0, 0.026, 0], "Sc from the precursor alone, if its residues can form solids, and its carbon graphite, with no barrier": [0, 0, 0, 0, 0, 0.029, 0.0052], "still_changing_in_the_last_cycle": "350 to 400 °C", "C left in broken ligands by its first dose": [0, 0.015, 0.2, 1.9, 6.1, 6.8, 8.9], "at_400_°C_where_the_cycles_give_no_growth": {"left_on_each_nm2": {"N*": 11, "Cl*": 6.8, "C2*": 0.27, "cyclo[CCCCHCH]*": 0.22}, "most_limiting_step": "None was found within a few cycles, but making HCN* → HCN(g) ten times faster both ways helps later. Over the last 20 of 200 more cycles the mean growth is 0.014 with that haste, and 0.004 without. No other step was followed so long."}}, "RPBE": {"outcomes": {"50 to 175 °C": "no growth of ScSi, with solid ScCl3 favoured", "200 to 500 °C": "no growth of ScSi", "525 to 650 °C": "etching"}, "°C": [100, 150, 200, 250, 300, 350, 400], "Sc in a cycle": [0, 0, 0, 0, 0, 0, 0], "Si in a cycle": [0, 0, 0, 0, 0, 0, 0], "Sc from the precursor alone, with no sink for its carbon": [0, 0, 0, 0, 0, 0, 0], "Sc from the precursor alone, if its residues can form solids, and its carbon graphite, with no barrier": [0, 0, 0, 0, 0, 0, 0], "C left in broken ligands by its first dose": [0, 0, 0, 0, 0, 0, 0], "at_400_°C_where_the_cycles_give_no_growth": {"left_on_each_nm2": {"Cl*": 3.5}}}, "rev-vdW-DF2, if every adsorbate crowds every other": {"50 to 225 °C": "no growth of ScSi, with solid ScCl3 favoured", "250 to 525 °C": "no growth of ScSi, with solid C favoured", "550 °C": "no growth of ScSi", "575 °C": "self-limited growth, with solid C favoured", "600 to 650 °C": "self-limited growth, off the film's composition, with solid Sc2C3 favoured"}, "rev-vdW-DF2, if a metal atom can join or leave the film with one halogen, as at a kink": {"50 to 100 °C": "no growth of ScSi, with solid ScCl3 favoured", "125 to 200 °C": "no growth of ScSi, with solid C favoured", "225 to 500 °C": "no growth of ScSi, with solid ScN favoured", "525 °C": "no growth of ScSi, with solid C favoured", "550 to 625 °C": "etching, with solid C favoured", "650 °C": "etching, with solid C favoured; a dose converts or removes nearly all of the main solid within reach, so the amounts may depend on that assumed depth"}}, "one_simulated_cycle": {"about": "Cycle 70 of rev-vdW-DF2's simulation at 450 °C, on each nm². Only the largest amounts are given.", "doses": [{"dose": "Sc(Me-amd)Cp2", "gases_given_off_less_taken_up": {"H2(g)": 1.2, "Sc(Me-amd)Cp2(g)": -0.2, "HCN(g)": 0.037, "N2(g)": 0.036}, "left_after_its_purge": {"Cl*": 6.2, "N*": 4.2, "cyclo[CCCCHCH]*": 1.6, "C2*": 0.51, "CHCC*": 0.42, "CN*": 0.16}, "change_in_solids": {"ScSi(s)": -0.25, "Sc5Si3(s)": 0.085}}, {"dose": "SiCl4", "gases_given_off_less_taken_up": {"HCl(g)": 1.4, "SiCl4(g)": -0.85, "SiCl2(g)": 0.68, "N2(g)": 0.1, "ScCl3(g)": 0.035}, "left_after_its_purge": {"Cl*": 6.9, "N*": 4.1, "C2*": 2.2, "cyclo[CCCCHCH]*": 1.0, "CHCC*": 0.23, "C*": 0.086}, "change_in_solids": {"ScSi(s)": 0.4, "Sc5Si3(s)": -0.078}}, {"dose": "H2", "gases_given_off_less_taken_up": {"H2(g)": -1.8, "C2H2(g)": 1.2, "HCl(g)": 0.56, "CH4(g)": 0.046, "N2(g)": 0.036, "C2H4(g)": 0.036, "CpH(g)": 0.036}, "left_after_its_purge": {"Cl*": 6.3, "N*": 3.9, "cyclo[CCCCHCH]*": 1.1, "C2*": 0.76, "CHCC*": 0.21, "CN*": 0.16}, "change_in_solids": {}}]}, "simulated_window_up_to_400_°C": {"rev-vdW-DF2": "none", "r²SCAN+rVV10": "none", "optB88-vdW": "none", "RPBE": "none", "agreement": "No functional has one.", "rev-vdW-DF2, if every adsorbate crowds every other": "none", "rev-vdW-DF2, if a metal atom can join or leave the film with one halogen, as at a kink": "none"}}